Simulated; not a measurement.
{"formula": "BeP2", "space_group": "C2/c", "property": "electronic permittivity and Born charges", "method": {"name": "HSE06 perturbation theory, with the ions held, on the structure from r²SCAN", "program": "dft", "known_error": "In our tests of HSE06 on 19 crystals without moments, the electronic permittivity was typically 2% from the measured one, and at worst 35% too low."}, "notes": ["The structure's stability wasn't tested in HSE06."], "caution": "Some of these results are doubtful; see the notes after them.", "values": {"electronic_permittivity": null, "refractive_index": null, "principal_refractive_indices": null, "birefringence": null, "reflectance_below_the_gap": null, "electronic_polarisability_Å3_per_formula_unit": null, "electronic_permittivity_tensor": null, "born_charges_e": null}, "structure": {"cell": {"a": 10.04, "b": 10.04, "c": 7.923, "beta": 108.42}, "sites": [["Be", "8f", 0.0835, 0.1865, 0.0766], ["Be", "8f", 0.1703, 0.4394, 0.4268], ["P", "4e", 0, 0.0669, 0.25], ["P", "4e", 0, 0.5578, 0.25], ["P", "8f", 0.0807, 0.312, 0.5796], ["P", "8f", 0.166, 0.064, 0.9159], ["P", "8f", 0.2463, 0.3122, 0.2531]], "relaxed_in": "r²SCAN", "starting_structure": "a calculated one from the Materials Project"}, "ground_state": {"method": "r²SCAN", "program": "dft", "energy_above_hull_meV_per_atom": 0, "magnetic_order": "none"}, "notes_on_the_results": {"notes": ["The numbers that follow are only as calculated, and are too unsure to count as results. The response to a field didn't converge with the k-points of our usual mesh, and no finer one was run.", "Electronic permittivity ε∞, with the ions held: 8.18 along b, and from 7.94 to 8.19 in the plane of a and c, with a mean of 8.10. Well below the gap and above the vibrations, the mean gives a refractive index of 2.847, and the birefringence is 0.043.", "Born charges in e, as means over directions, with their range over an element's sites: Be +0.75 to +0.85, P −0.47 to −0.36.", "Where the gap without exact exchange is narrow or closed, as it is here, HSE06's electronic permittivity can be far off.", "The remaining notes are on the crystal's structure and ground state.", "At its size, the gap in r²SCAN is typically 20 to 40% too narrow, by our tests, and can be under half the real one."]}, "run_times": {"this_property": ["HSE06 single point (24 atoms, 18 k-points): 69 s on 16 vCPUs (AMD EPYC).", "HSE06 DFPT permittivity and Born charges with their ground state (24 atoms, 18 k-points): 8.2 min on 16 vCPUs (AMD EPYC).", "Together these used 2.5 vCPU-hours."]}}